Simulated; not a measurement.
{"formula": "C3H12NNaO8P2", "space_group": "P-1", "property": "spin–orbit splittings at the band edges", "method": {"name": "r²SCAN with spin–orbit coupling", "program": "dft", "known_error": "In our tests on 11 semiconductors with no atom heavier than tellurium, r²SCAN's split-off energies were typically 5% under the measured ones (in Carrier and Wei, arXiv:cond-mat/0403409), while its gaps are usually too narrow, and its spin splittings have had only one test against measurement (Sakano et al., arXiv:1205.3005)."}, "notes": ["The bands, and so the gap, were made self-consistent with spin–orbit coupling, with no atom moved.", "The crystal has an inversion, which with time reversal keeps every level twofold, so no band's spins are split.", "Coordinates of k are in the reciprocal axes of the conventional cell.", "The remaining notes are on the crystal's structure and ground state.", "The gap in r²SCAN+rVV10 is typically 20 to 30% too narrow, by our tests."], "values": {"r²SCAN_gap_without_the_coupling_eV": 5.61, "r²SCAN_gap_with_the_coupling_eV": 5.61, "valence_top_at": "zone-boundary point k = (0.5, 0.5, 0)", "conduction_bottom_at": "Γ", "valence_spin_splitting_meV": 0, "valence_spin_splitting_coefficient_α_eV_Å": 0, "conduction_spin_splitting_meV": 0, "conduction_spin_splitting_coefficient_α_eV_Å": 0}, "structure": {"cell": {"a": 5.827, "b": 9.062, "c": 9.229, "alpha": 85.86, "beta": 77.03, "gamma": 87.71}, "sites": [["Na", "2i", 0.2012, 0.3996, 0.3808], ["C", "2i", 0.1155, 0.0143, 0.8091], ["C", "2i", 0.1696, 0.9446, 0.6597], ["C", "2i", 0.3363, 0.8088, 0.6459], ["P", "2i", 0.2363, 0.6614, 0.7929], ["P", "2i", 0.3518, 0.744, 0.457], ["O", "2i", 0.0177, 0.3701, 0.1955], ["O", "2i", 0.1587, 0.6387, 0.4594], ["O", "2i", 0.261, 0.7279, 0.942], ["O", "2i", 0.3567, 0.8772, 0.3472], ["O", "2i", 0.3603, 0.2997, 0.9727], ["O", "2i", 0.3962, 0.3389, 0.5783], ["O", "2i", 0.4133, 0.5331, 0.7595], ["O", "2i", 0.4305, 0.1597, 0.3411], ["N", "2i", 0.0133, 0.1656, 0.7876], ["H", "2i", -0.0154, 0.9519, 0.8908], ["H", "2i", 0.0045, 0.9144, 0.6333], ["H", "2i", 0.0432, 0.785, 0.113], ["H", "2i", 0.1352, 0.2316, 0.7167], ["H", "2i", 0.1321, 0.8414, 0.2604], ["H", "2i", 0.2483, 0.0284, 0.5735], ["H", "2i", 0.2291, 0.3285, 0.0559], ["H", "2i", 0.2725, 0.0255, 0.8525], ["H", "2i", 0.3809, 0.3856, 0.9002], ["H", "2i", 0.4251, 0.7161, 0.9705], ["H", "2i", 0.3958, 0.4235, 0.6462], ["H", "2i", 0.4124, 0.0509, 0.3424]], "relaxed_in": "r²SCAN+rVV10", "starting_structure": "a measured one from the Crystallography Open Database"}, "ground_state": {"method": "r²SCAN+rVV10", "program": "dft", "energy_above_hull_meV_per_atom": 109, "magnetic_order": "none"}, "notes_on_the_results": {"notes": ["Without the coupling, neither edge is a threefold level that lies clear of the other bands, so no split-off energy is given."]}, "run_times": {"this_property": ["r²SCAN single point, 2 runs (54 atoms): 8 s (24 k-points) and 18 s (84 k-points) on 16 vCPUs (AMD EPYC).", "r²SCAN single point with band energies, 2 runs (54 atoms, 24 k-points): 17 s (bands at 29 k-points) and 20 s (bands at 85 k-points) on 16 vCPUs (AMD EPYC).", "r²SCAN+SOC single point with band energies (54 atoms, 24 k-points, with a search for the band edges over many further k-points): 28 s on 16 vCPUs (AMD EPYC).", "Together these used 24 vCPU-minutes."]}}